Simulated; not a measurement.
{"formula": "Ba(OH)2·H2O", "space_group": "Pmc2_1", "property": "spin–orbit splittings at the band edges", "method": {"name": "r²SCAN with spin–orbit coupling", "program": "dft", "known_error": "In our tests on 11 semiconductors with no atom heavier than tellurium, r²SCAN's split-off energies were typically 5% under the measured ones (in Carrier and Wei, arXiv:cond-mat/0403409), while its gaps are usually too narrow, and its spin splittings have had only one test against measurement (Sakano et al., arXiv:1205.3005)."}, "notes": ["The bands, and so the gap, were made self-consistent with spin–orbit coupling, with no atom moved.", "Coordinates of k are in the reciprocal axes of the conventional cell.", "The remaining notes are on the crystal's structure and ground state.", "The gap in r²SCAN+rVV10 is typically 20 to 30% too narrow, by our tests."], "values": {"r²SCAN_gap_without_the_coupling_eV": 5.0, "r²SCAN_gap_with_the_coupling_eV": 4.98, "valence_top_at": "near k = (0.49, 0.49, 0.01)", "conduction_bottom_at": "Γ", "valence_spin_splitting_meV": 6, "valence_spin_splitting_coefficient_α_eV_Å": 0.12, "conduction_spin_splitting_meV": 0, "conduction_spin_splitting_coefficient_α_eV_Å": "under 0.05"}, "structure": {"cell": {"a": 3.914, "b": 6.259, "c": 6.77}, "sites": [["Ba", "2a", 0, 0.1503, 0], ["O", "2a", 0, 0.2925, 0.3934], ["O", "2b", 0.5, 0.0613, 0.7176], ["O", "2b", 0.5, 0.4717, 0.0336], ["H", "2b", 0.5, 0.1916, 0.6407], ["H", "2b", 0.5, 0.4843, 0.1759], ["H", "4c", 0.2004, 0.3732, 0.448]], "relaxed_in": "r²SCAN+rVV10", "starting_structure": "a calculated one from the Materials Project"}, "ground_state": {"method": "r²SCAN+rVV10", "program": "dft", "energy_above_hull_meV_per_atom": 0, "magnetic_order": "none"}, "notes_on_the_results": {"notes": ["Without the coupling, neither edge is a threefold level that lies clear of the other bands, so no split-off energy is given.", "Spins at the valence edge: the band's two branches lie 5.6 meV apart. The edge lies 0.024 Å⁻¹ from the zone-boundary point k = (0.5, 0.5, 0), where time reversal makes them meet, and 1.0 meV higher than the band there. Near that point they part by 2αk, with a linear coefficient α of 0.12 eV Å along [1 0 0] and next to nothing across it. The spins keep mostly to one axis, along [0 1 0]. Their component along it makes up 99% of their squared length, with each direction of k weighted by its splitting squared. By the same measure, Rashba's pattern makes up 62%.", "Spins at the conduction edge: the band's two branches lie within 1 meV of each other. Near Γ they have no splitting that is linear in k, or one with a coefficient under 0.05 eV Å."]}, "run_times": {"this_property": ["r²SCAN single point, 2 runs (16 atoms): 8 s (54 k-points) and 21 s (224 k-points) on 4 vCPUs (AMD EPYC).", "r²SCAN single point with band energies (16 atoms, 54 k-points, bands at 87 k-points): 9 s on 16 vCPUs (AMD EPYC).", "r²SCAN single point with band energies, 2 runs (16 atoms, 54 k-points): 9 s (bands at 7 k-points) and 13 s (bands at 26 k-points) on 4 vCPUs (AMD EPYC).", "r²SCAN+SOC single point with band energies (16 atoms, 54 k-points, with a search for the band edges over many further k-points): 28 s on 16 vCPUs (AMD EPYC).", "Together these used 13 vCPU-minutes."]}}